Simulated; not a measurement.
{"formula": "BaSr2Ag2", "space_group": "P2_1/m", "property": "relaxed structure and formation energy", "method": {"name": "r²SCAN", "program": "dft", "known_error": "On alloys and other crystals with few anions or none in our tests, it missed measured formation enthalpies by 0.05 eV per atom and volumes by 1.5% on average. Its competing phases and elements may have used any of our builds. Put on one zero, their energies agreed within 0.13 meV per atom in nine of ten, but about one magnetic run in fifty ended in another state."}, "notes": ["A learned potential took the relaxation's first steps, and DFT finished it. No distortion of lower symmetry was looked for, except any that an order of spins or orbitals brings, so the crystal may be unstable against one.", "The hull is built from a list of measured and predicted phases of these elements, in the same method. Most of those were relaxed by a learned potential and then loosely by DFT, which in a few left the potential's cell as it was.", "In our tests the cohesive energies of 22 transition metals missed by 0.4 eV per atom on average, and a compound carries its elements' errors in proportion.", "The states at the Fermi level are averaged over about 0.1 eV.", "A label such as Sr1 counts that element's sites, in the structure's order.", "The formation energy is relative to bcc Ba, fcc Sr (ferromagnetic in r²SCAN, unlike the real metal; the moments lower that metal by about 8 meV per Sr atom) and fcc Ag."], "values": {"formation_energy_eV_per_atom": -0.192, "energy_above_hull_meV_per_atom": 43, "cohesive_energy_eV_per_atom": 2.47, "band_gap_eV": 0.0, "states_at_fermi_level_per_eV_per_atom": 0.7, "unenhanced_sommerfeld_coefficient_mJ_per_K2_per_mol_of_atoms": 1.65, "density_g_per_cm3": 4.54, "volume_Å3_per_atom": 38.69, "magnetic_order": "none", "dimensions_of_bonding": 3, "is_polar": false, "nearest_neighbours_Å": {"Ag–Ag": 3.01, "Sr–Ag": 3.27, "Ba–Ag": 3.35}, "neighbours": {"Ba": "5 Ag (1 at 3.35, 2 at 3.43 and 2 at 3.51 Å) and 8 Sr at 4.14 to 4.32 Å", "Sr1": "4 Ag (2 at 3.27, 1 at 3.36 and 1 at 3.39 Å), 4 Sr (2 at 3.98 and 2 at 4.24 Å) and 3 Ba (1 at 4.20 and 2 at 4.29 Å)", "Sr2": "5 Ag (1 at 3.30, 3 at 3.38 and 1 at 3.44 Å), 5 Ba (2 at 4.14, 2 at 4.26 and 1 at 4.32 Å) and 2 Sr at 4.24 Å", "Ag1": "5 Sr at 3.27 to 3.39 Å and 2 Ba at 3.43 Å", "Ag2": "2 Ag at 3.01 Å, 4 Sr (1 at 3.30, 2 at 3.38 and 1 at 3.44 Å) and 3 Ba (1 at 3.35 and 2 at 3.51 Å)"}, "lowest_mixture_of_other_formulas": [{"formula": "SrAg", "space_group": "Pnma", "share_of_atoms": 0.747, "formation_energy_eV_per_atom": -0.29, "structure_is_from": "the Materials Project"}, {"formula": "Ba13Sr2", "space_group": "P-1", "share_of_atoms": 0.2, "formation_energy_eV_per_atom": -0.022, "structure_is_from": "Alexandria"}, {"formula": "BaAg", "space_group": "Pnma", "share_of_atoms": 0.053, "formation_energy_eV_per_atom": -0.267, "structure_is_from": "the Materials Project"}], "energy_above_that_mixture_meV_per_atom": 43}, "structure": {"cell": {"a": 6.275, "b": 5.053, "c": 12.338, "beta": 98.58}, "sites": [["Ba", "2e", 0.0866, 0.25, 0.2829], ["Sr", "2e", 0.2537, 0.25, 0.9661], ["Sr", "2e", 0.3969, 0.25, 0.6198], ["Ag", "2e", 0.7218, 0.25, 0.8646], ["Ag", "2e", 0.8792, 0.25, 0.5182]], "relaxed_in": "r²SCAN", "before_relaxation": {"source": "a calculated one from the Alexandria database", "space_group": "P2_1/m", "cell": {"a": 6.318, "b": 5.087, "c": 12.414, "beta": 98.79}, "sites": [["Ba", "2e", 0.0874, 0.25, 0.2828], ["Sr", "2e", 0.2501, 0.25, 0.9644], ["Sr", "2e", 0.3952, 0.25, 0.6183], ["Ag", "2e", 0.7166, 0.25, 0.865], ["Ag", "2e", 0.8751, 0.25, 0.5192]]}}, "notes_on_the_results": {"notes": ["Another structure of this formula, one from Alexandria in space group P4/mbm, lies 13 meV per atom below the crystal. That structure has a formation energy of −0.205 eV per atom and 35.9 Å³ per atom, and is listed with 10 atoms in its primitive cell. On its own mesh of k-points, that structure's gap is zero in r²SCAN.", "No lower state came from starting with parallel spins."]}, "run_times": {"relaxation_and_ground_state": ["The learned potential PET-MAD, first guess at the structure, which DFT may not use (10 atoms): 13 s on 4 vCPUs (AMD EPYC).", "r²SCAN single point, 2 runs (10 atoms): 16 s (105 k-points, light settings) and 55 s (24 k-points, spin-polarised) on 4 vCPUs (Intel Xeon).", "r²SCAN single point, 2 runs (10 atoms, 105 k-points, spin-polarised, light settings): 10 to 15 s each on 16 vCPUs (AMD EPYC).", "r²SCAN relaxation, 2 runs (10 atoms): 16 s (224 k-points, 2 steps) and 21 s (120 k-points, 6 steps) on 16 vCPUs (AMD EPYC).", "r²SCAN single point with band energies (10 atoms, 120 k-points, bands at 192 k-points): 17 s on 16 vCPUs (AMD EPYC).", "Together these used 27 vCPU-minutes."]}}